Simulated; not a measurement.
{"formula": "AgPaS3", "space_group": "Pmc2_1", "property": "relaxed structure and formation energy", "method": {"name": "r²SCAN", "program": "dft", "known_error": "On compounds of Pa to Cm in our tests, with or without rVV10, it missed over 50 measured formation enthalpies by 0.07 to 0.08 eV per atom and 147 volumes by 2.2% on average. Its competing phases and elements may have used any of our builds. Put on one zero, their energies agreed within 0.13 meV per atom in nine of ten, but about one magnetic run in fifty ended in another state."}, "notes": ["A learned potential took the relaxation's first steps, and DFT finished it. No distortion of lower symmetry was looked for, except any that an order of spins or orbitals brings, so the crystal may be unstable against one.", "The values with spin–orbit coupling rest on a further run, with no atom moved. All the others leave it out. With Pa to Cm we haven't tested the coupling's effect on the formation energy against measurement, and it can differ much between functionals and between programs.", "The hull is built from a list of measured and predicted phases of these elements, in the same method. Most of those were relaxed by a learned potential and then loosely by DFT, which in a few left the potential's cell as it was.", "In our tests the cohesive energies of 22 transition metals missed by 0.4 eV per atom on average, and a compound carries its elements' errors in proportion.", "In our tests the cohesive energies of Th to Cm missed by up to 1 eV per atom.", "A label such as S1 counts that element's sites, in the structure's order.", "The formation energy is relative to fcc Ag, tetragonal Pa and orthorhombic S₈.", "Few compounds of Pa have been made, so a missing competing phase is likelier than usual.", "Protactinium has no stable isotope, so this crystal is radioactive.", "r²SCAN puts Cu's and Ag's filled d levels too high, so such a compound's gap is typically 0.6 to 1.1 eV too narrow, and can close."], "caution": "Some of these results are doubtful; see the notes after them.", "structure": {"cell": {"a": 3.928, "b": 8.344, "c": 6.695}, "sites": [["Ag", "2a", 0, 0.1366, 0], ["Pa", "2b", 0.5, 0.3716, 0.4449], ["S", "2a", 0, 0.1514, 0.3865], ["S", "2a", 0, 0.4663, 0.1406], ["S", "2b", 0.5, 0.2691, 0.808]], "relaxed_in": "r²SCAN", "before_relaxation": {"source": "a calculated one from the Alexandria database", "space_group": "Pmc2_1", "cell": {"a": 3.936, "b": 8.335, "c": 6.72}, "sites": [["Ag", "2a", 0, 0.1381, 0], ["Pa", "2b", 0.5, 0.3753, 0.4413], ["S", "2a", 0, 0.1529, 0.3868], ["S", "2a", 0, 0.4679, 0.1443], ["S", "2b", 0.5, 0.2746, 0.809]]}}, "values": {"formation_energy_eV_per_atom": -1.19, "energy_above_hull_meV_per_atom": 103, "cohesive_energy_eV_per_atom": 4.81, "band_gap_eV": 0.0, "states_at_fermi_level_per_eV_per_atom": 0.04, "unenhanced_sommerfeld_coefficient_mJ_per_K2_per_mol_of_atoms": 0.08, "density_g_per_cm3": 6.59, "volume_Å3_per_atom": 21.94, "magnetic_order": "none", "formation_energy_with_spin_orbit_eV_per_atom": -1.197, "band_gap_with_spin_orbit_eV": 0.0, "states_at_fermi_level_with_spin_orbit_per_eV_per_atom": 0.05, "dimensions_of_bonding": 3, "is_polar": true, "nearest_neighbours_Å": {"Ag–S": 2.52, "Pa–S": 2.58}, "neighbours": {"Ag": "5 S (1 at 2.52, 3 at 2.59 and 1 at 2.91 Å) [distorted AgS₅ trigonal bipyramid]", "Pa": "8 S at 2.58 to 3.14 Å", "S1": "2 Ag at 2.52 and 2.59 Å and 2 Pa at 2.72 Å", "S2": "4 Pa (2 at 2.72 and 2 at 2.94 Å) and 1 Ag at 2.91 Å", "S3": "2 Pa at 2.58 and 3.14 Å and 2 Ag at 2.59 Å"}, "shortest_distances_of_other_pairs_Å": {"Ag–Ag": 3.93, "Pa–Pa": 3.93}, "lowest_mixture_of_other_formulas": [{"formula": "Pa2S5", "space_group": "C2/c", "share_of_atoms": 0.7, "formation_energy_eV_per_atom": -1.766, "structure_is_from": "Alexandria"}, {"formula": "Ag2S", "space_group": "Cmcm", "share_of_atoms": 0.3, "formation_energy_eV_per_atom": -0.125, "structure_is_from": "the Materials Project"}], "energy_above_that_mixture_meV_per_atom": 84}, "notes_on_the_results": {"notes": ["The states at the Fermi level are averaged over about 0.1 eV. Its bands overlap so little that this average may be what gives it most of them, so they and the Sommerfeld coefficient are only rough.", "Through its 5 S, Ag shares edges with 4 Pa, and corners with 4 Ag (Ag–S–Ag 98 to 105°) and 4 Pa. Through its 8 S, Pa shares faces with 4 Pa, edges with 4 Ag, and corners with 4 Ag and 4 Pa.", "The crystal lies 103 meV per atom above another structure of this formula, one from our own calculations in space group Cmcm. That structure has a formation energy of −1.292 eV per atom and 21.4 Å³ per atom, and is listed with 10 atoms in its primitive cell. On its own mesh of k-points, that structure's gap is 0.2 eV in r²SCAN (a full calculation, which looks between those k-points, may find it up to 1 eV narrower, or closed).", "No lower state came from starting with parallel spins.", "Any gap is under 0.05 eV, as the valence and conduction bands touch or nearly do. They are at most 0.02 eV apart.", "With spin–orbit coupling it has no gap, as the valence and conduction bands touch."]}, "run_times": {"relaxation_and_ground_state": ["The learned potential PET-MAD, first guess at the structure, which DFT may not use (10 atoms): 9 s on 4 vCPUs (AMD EPYC).", "r²SCAN single point, 6 runs (10 atoms): from 9 s (144 k-points, light settings) to 22 s (420 k-points) on 4 vCPUs (AMD EPYC), summing to 86 s.", "r²SCAN relaxation (10 atoms, 168 k-points, 7 steps): 11 s on 16 vCPUs (AMD EPYC).", "r²SCAN single point with band energies, 2 runs (10 atoms, 200 k-points): 10 s (bands at 197 k-points) and 17 s (bands at 582 k-points) on 16 vCPUs (AMD EPYC).", "r²SCAN single point with band energies, 2 runs (10 atoms, 200 k-points): 12 s (bands at 7 k-points) and 17 s (bands at 22 k-points) on 4 vCPUs (AMD EPYC).", "r²SCAN single point with density of states (10 atoms, 108 k-points, 864-point k-mesh for the density of states): 14 s on 16 vCPUs (AMD EPYC).", "r²SCAN+SOC single point with density of states (10 atoms, 108 k-points, 864-point k-mesh for the density of states): 86 s on 16 vCPUs (AMD EPYC).", "r²SCAN+SOC single point with band energies (10 atoms, 108 k-points, bands at 14 k-points): 9 s on 16 vCPUs (AMD EPYC).", "Together these used 47 vCPU-minutes."]}}